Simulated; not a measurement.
{"formula": "Cs2CaMgP2", "space_group": "P-4m2", "property": "Bader charges", "method": {"name": "r²SCAN+rVV10, with Bader's analysis of the density", "program": "our DFT code", "known_error": "In our tests on over 100 crystals, our DFT code's and VASP's mean charges of an element differed by 0.01 e in the median, and by about 0.3 e at most, in perchlorates, where our DFT code's match a calculation with all the electrons."}, "notes": ["A Bader charge is not an oxidation state: in a salt it's usually smaller, and in an alloy it also counts how the atoms share the space.", "Our own script averages the atoms' charges, and gives any maximum of the density on a bond between two like atoms of a non-metal or metalloid to those atoms.", "The remaining notes are on the crystal's structure and ground state.", "The gap in r²SCAN+rVV10 is typically 20 to 30% too narrow, by our tests."], "caution": "The crystal's structure or ground state is in some doubt; see the notes after the results.", "values": {"mean_charges_e": {"Cs": 0.69, "Ca": 1.36, "Mg": 1.55, "P": -2.14}, "mean_basin_volumes_Å3": {"Cs": 38.4, "Ca": 14.1, "Mg": 7.9, "P": 44.0}}, "structure": {"cell": {"a": 4.774, "c": 8.196}, "sites": [["Cs", "2g", 0, 0.5, 0.3677], ["Ca", "1a", 0, 0, 0], ["Mg", "1b", 0.5, 0.5, 0], ["P", "2g", 0, 0.5, 0.8268]], "relaxed_in": "r²SCAN+rVV10", "starting_structure": "a calculated one from the Open Quantum Materials Database"}, "ground_state": {"method": "r²SCAN+rVV10", "program": "our DFT code", "energy_above_hull_meV_per_atom": 22, "magnetic_order": "none"}, "notes_on_the_results": {"notes": ["The remaining notes are on the crystal's structure and ground state.", "The crystal's relaxation moved far from the starting structure.", "The crystal's strongest bonds, judged by their lengths, formed layers before its relaxation, and now form a three-dimensional network."]}, "run_times": {"this_property": ["Our DFT code, r²SCAN+rVV10 single point with Bader charges (6 atoms, 192 k-points): 17 s on 4 vCPUs (Intel Xeon)."]}}